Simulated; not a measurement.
{"formula": "TaNiGa", "space_group": "F-43m", "property": "surface energy and band edges", "of": {"face": "(1 1 0)", "termination": "half a plane of TaNiGa, with TaNiGa at 2.02 Å beneath it as cut"}, "method": {"name": "r²SCAN on a slab, with HSE06 for the band edges that are marked so", "program": "dft", "known_error": "In our tests on ten faces, ionisation energies were on average 0.4 eV off in HSE06 and 0.8 in r²SCAN, and up to 1.1 and 1.7 too low (MgO), and seven faces' affinities 0.3 and 0.4 eV off on average, and up to 0.9 and 1.2; the surface energy is untested."}, "notes": ["The slab has no spin, so any moment that Ni would take up at the face is left out.", "The band edges given are the crystal's own.", "The surface stress is rough: in our test on one face of a metal, it went from 0.8 to 1.9 N/m with the mesh and the thickness.", "The cut leaves half of one plane on each side, and a face that ends in a whole plane can have very different values.", "The cut breaks 21.8 Ta–Ga (2.85 Å), 8.7 Ni–Ga (2.47 Å) and 8.7 Ta–Ni (2.47 Å) bonds per nm², for the two new faces together.", "The slab is bare and stoichiometric. A learned potential (PET-OMat) chose its cut and starting positions, from which r²SCAN relaxed it, with its middle held. A reconstruction may have been missed.", "The remaining notes are on the crystal's structure and ground state.", "In an intermetallic compound, boride, carbide or silicide of a transition metal, the gap in r²SCAN can be too wide as well as too narrow.", "With spin–orbit coupling a gap in r²SCAN is usually too narrow, so it needn't be nearer the real one than the gap without."], "caution": "Some of these results are doubtful; see the notes after them.", "values": {"surface_energy_J_per_m2": 2.83, "ionisation_energy_eV": 4.56, "electron_affinity_eV": 4.02, "ionisation_energy_hse06_eV": 4.56, "electron_affinity_hse06_eV": 4.09, "work_function_eV": 4.23, "gap_at_face_eV": 0.0, "tensile_surface_stress_averaged_over_directions_N_per_m": 1.0, "outer_atoms_move_out_from_slab_middle_A": {"Ta": -0.06, "Ni": -0.11, "Ga": -0.2}}, "structure": {"cell": {"a": 5.699}, "sites": [["Ta", "4a", 0, 0, 0], ["Ni", "4c", 0.25, 0.25, 0.25], ["Ga", "4b", 0.5, 0.5, 0.5]], "relaxed_in": "r²SCAN", "starting_structure": "a calculated one from the Alexandria database", "slab": {"atoms": 66, "thickness_A": 22.2, "surface_cell": {"a": 4.03, "b": 11.4, "gamma": 90.0}}}, "ground_state": {"method": "r²SCAN", "program": "dft", "energy_above_hull_meV_per_atom": 0, "magnetic_order": "none"}, "notes_on_the_results": {"notes": ["The face has states of its own at the Fermi level. Moments or a larger reconstruction could open a gap and lower the energy.", "HSE06 was run on a mesh that is coarse for a slab with no gap, so its band edges are less sure.", "The values leave out spin–orbit coupling, which takes the crystal's gap from 0.54 to 0.37 eV, and can move both band edges.", "Another cut of this face gives 2.79 J/m²."]}, "run_times": {"this_property": ["The learned potential PET-OMat, first guess at the structure, which DFT may not use (3 atoms): 7 s on 4 vCPUs (AMD EPYC).", "The learned potential PET-OMat, screening and relaxations of candidate slabs, 4 runs (at most 128 atoms): from 25 s (1 face) to 95 s (7 faces) on 16 vCPUs (AMD EPYC), summing to 3.1 min.", "r²SCAN single point, 12 runs: from 19 s (3 atoms, 539 k-points) to 2.3 min (3 atoms, 4,256 k-points) on 4 vCPUs (Intel Xeon), summing to 12 min.", "r²SCAN single point, 15 runs: from 17 s (21 atoms, 196 k-points, cell with vacuum) to 4.5 min (72 atoms, 70 k-points, cell with vacuum) on 16 vCPUs, summing to 23 min.", "r²SCAN relaxation in a fixed cell, 8 runs (cell with vacuum): from 18 s (30 atoms, 16 k-points, 5 steps) to 5.8 min (66 atoms, 36 k-points, 4 steps) on 16 vCPUs (Intel Xeon), summing to 11 min.", "r²SCAN single point with band energies (42 atoms, 25 k-points, bands at 24 k-points, cell with vacuum): 59 s on 16 vCPUs (Intel Xeon).", "r²SCAN single point with band energies (3 atoms, 7×7×7 k-mesh, bands at 1 k-point): 8 s on 4 vCPUs (Intel Xeon).", "HSE06 single point with band energies (3 atoms, 7×7×7 k-mesh, bands at 2 k-points): 16 s on 16 vCPUs (Intel Xeon).", "HSE06 single point, 3 runs (cell with vacuum): from 68 s (24 atoms, 20 k-points) to 3.3 min (48 atoms, 10 k-points) on 16 vCPUs, summing to 6.2 min.", "Together these used 13 vCPU-hours.", "These runs were for 6 cuts of its faces together."]}}